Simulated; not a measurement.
{"series": "on bare Mo(110): first TiL₄ dissociates at its bond to L; and in this step the fragment gives L to the face", "what_changes": "the ligand L", "about": "These values are gathered from the members' own records, and the series may have further members that aren't given here. A pair of members is compared in the methods that have both. The methods disagree on it if two put it in opposite orders, each by more than any stated margin, and it's otherwise too close to tell if one is within that margin. Signs are counted likewise. A percentage is null where the mean size is within the margin. Agreement between methods doesn't show that they're right.", "quantities": [{"quantity": "the barrier from the lowest earlier minimum on the surface to the saddle, in eV", "methods_and_checks": ["Plane-wave PAW DFT on slabs in the DFT code, with no zero-point terms. A learned potential proposed the structures, r²SCAN+rVV10 converged them, and any other method is a single point on those. This sort of step hasn't been checked against measurements. Where 17 of our saddles' energies from the gas were set against experiments, mostly for small molecules on silicon and metals, r²SCAN+rVV10 was off by 0.38 eV on average (70% of their mean size), and too low in 16. On the same structures the error was 0.30 eV (55%) in rev-vdW-DF2, 0.28 eV (51%) in RPBE. RPBE has no dispersion term, so can put a state that dispersion binds, as it does a large adsorbed molecule, far too high. The methods' agreement is therefore also counted without it."], "members": [{"member": "Cl", "note": "Its own record lists a doubt. It counts from a metastable form of the surface, which other members may not.", "r²SCAN+rVV10": 0.03, "rev-vdW-DF2": 0.03, "RPBE": 0.01}, {"member": "NMe₂", "r²SCAN+rVV10": 0.65, "rev-vdW-DF2": 0.63, "RPBE": 0.75}], "agreement": {"margin": 0.03, "all methods but RPBE": {"on_each_member's_sign": {"agree": 1, "disagree": 0, "too_close_to_tell": 1}, "on_each_pair's_order": {"agree": 1, "disagree": 0}}, "all methods": {"on_each_member's_sign": {"agree": 1, "disagree": 0, "too_close_to_tell": 1}, "on_each_pair's_order": {"agree": 1, "disagree": 0}}, "rev-vdW-DF2 against r²SCAN+rVV10": {"on_each_member's_sign": {"agree": 1, "disagree": 0, "too_close_to_tell": 1}, "on_each_pair's_order": {"agree": 1, "disagree": 0}, "mean_difference": -0.01, "mean_absolute_difference_as_percent_of_the_mean_size": 2.9, "mean_absolute_difference_in_changes_between_members_as_percent_of_their_mean_size": 3.2}, "RPBE against r²SCAN+rVV10": {"on_each_member's_sign": {"agree": 1, "disagree": 0, "too_close_to_tell": 1}, "on_each_pair's_order": {"agree": 1, "disagree": 0}, "mean_difference": 0.04, "mean_absolute_difference_as_percent_of_the_mean_size": 17.6, "mean_absolute_difference_in_changes_between_members_as_percent_of_their_mean_size": 19.4}}}, {"quantity": "the largest rise on the whole way from the reactants to the products, any desorption included, in eV", "methods_and_checks": ["Plane-wave PAW DFT on slabs in the DFT code, with no zero-point terms. A learned potential proposed the structures, r²SCAN+rVV10 converged them, and any other method is a single point on those. This sort of step hasn't been checked against measurements. Where 17 of our saddles' energies from the gas were set against experiments, mostly for small molecules on silicon and metals, r²SCAN+rVV10 was off by 0.38 eV on average (70% of their mean size), and too low in 16. On the same structures the error was 0.30 eV (55%) in rev-vdW-DF2, 0.28 eV (51%) in RPBE. RPBE has no dispersion term, so can put a state that dispersion binds, as it does a large adsorbed molecule, far too high. The methods' agreement is therefore also counted without it."], "members": [{"member": "Cl", "note": "Its own record lists a doubt. It counts from a metastable form of the surface, which other members may not.", "r²SCAN+rVV10": 0.03, "rev-vdW-DF2": 0.03, "RPBE": 0.01}, {"member": "NMe₂", "r²SCAN+rVV10": 0.65, "rev-vdW-DF2": 0.63, "RPBE": 0.75}], "agreement": {"margin": 0.03, "all methods but RPBE": {"on_each_member's_sign": {"agree": 1, "disagree": 0, "too_close_to_tell": 1}, "on_each_pair's_order": {"agree": 1, "disagree": 0}}, "all methods": {"on_each_member's_sign": {"agree": 1, "disagree": 0, "too_close_to_tell": 1}, "on_each_pair's_order": {"agree": 1, "disagree": 0}}, "rev-vdW-DF2 against r²SCAN+rVV10": {"on_each_member's_sign": {"agree": 1, "disagree": 0, "too_close_to_tell": 1}, "on_each_pair's_order": {"agree": 1, "disagree": 0}, "mean_difference": -0.01, "mean_absolute_difference_as_percent_of_the_mean_size": 2.9, "mean_absolute_difference_in_changes_between_members_as_percent_of_their_mean_size": 3.2}, "RPBE against r²SCAN+rVV10": {"on_each_member's_sign": {"agree": 1, "disagree": 0, "too_close_to_tell": 1}, "on_each_pair's_order": {"agree": 1, "disagree": 0}, "mean_difference": 0.04, "mean_absolute_difference_as_percent_of_the_mean_size": 17.6, "mean_absolute_difference_in_changes_between_members_as_percent_of_their_mean_size": 19.4}}}, {"quantity": "the reaction energy, in eV", "methods_and_checks": ["Plane-wave PAW DFT on slabs in the DFT code, with no zero-point terms. A learned potential proposed the structures, r²SCAN+rVV10 converged them, and any other method is a single point on those. This sort of step hasn't been checked against measurements. Where 17 of our saddles' energies from the gas were set against experiments, mostly for small molecules on silicon and metals, r²SCAN+rVV10 was off by 0.38 eV on average (70% of their mean size), and too low in 16. On the same structures the error was 0.30 eV (55%) in rev-vdW-DF2, 0.28 eV (51%) in RPBE. RPBE has no dispersion term, so can put a state that dispersion binds, as it does a large adsorbed molecule, far too high. The methods' agreement is therefore also counted without it."], "members": [{"member": "Cl", "note": "Its own record lists a doubt. It counts from a metastable form of the surface, which other members may not.", "r²SCAN+rVV10": -0.55, "rev-vdW-DF2": -0.59, "RPBE": -0.71}, {"member": "NMe₂", "r²SCAN+rVV10": 0.0, "rev-vdW-DF2": -0.04, "RPBE": -0.1}], "agreement": {"margin": 0.03, "all methods but RPBE": {"on_each_member's_sign": {"agree": 1, "disagree": 0, "too_close_to_tell": 1}, "on_each_pair's_order": {"agree": 1, "disagree": 0}}, "all methods": {"on_each_member's_sign": {"agree": 1, "disagree": 0, "too_close_to_tell": 1}, "on_each_pair's_order": {"agree": 1, "disagree": 0}}, "rev-vdW-DF2 against r²SCAN+rVV10": {"on_each_member's_sign": {"agree": 1, "disagree": 0, "too_close_to_tell": 1}, "on_each_pair's_order": {"agree": 1, "disagree": 0}, "mean_difference": -0.04, "mean_absolute_difference_as_percent_of_the_mean_size": 14.5, "mean_absolute_difference_in_changes_between_members_as_percent_of_their_mean_size": 0.0}, "RPBE against r²SCAN+rVV10": {"on_each_member's_sign": {"agree": 1, "disagree": 0, "too_close_to_tell": 1}, "on_each_pair's_order": {"agree": 1, "disagree": 0}, "mean_difference": -0.13, "mean_absolute_difference_as_percent_of_the_mean_size": 47.3, "mean_absolute_difference_in_changes_between_members_as_percent_of_their_mean_size": 10.9}}}]}